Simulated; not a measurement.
{"formula": "PtCu5Au4", "space_group": "P4/mmm", "property": "relaxed structure and formation energy", "method": {"name": "r²SCAN", "program": "dft", "known_error": "On alloys and other crystals with few anions or none in our tests, it missed measured formation enthalpies by 0.05 eV per atom and volumes by 1.5% on average. Its competing phases and elements may have used any of our builds. Put on one zero, their energies agreed within 0.13 meV per atom in nine of ten, but about one magnetic run in fifty ended in another state."}, "notes": ["A learned potential took the relaxation's first steps, and DFT finished it. No distortion of lower symmetry was looked for, except any that an order of spins or orbitals brings, so the crystal may be unstable against one.", "The values with spin–orbit coupling rest on a further run, with no atom moved. All the others leave it out.", "The hull is built from a list of measured and predicted phases of these elements, in the same method. Most of those were relaxed by a learned potential and then loosely by DFT, which in a few left the potential's cell as it was.", "In our tests the cohesive energies of 22 transition metals missed by 0.4 eV per atom on average, and a compound carries its elements' errors in proportion.", "The states at the Fermi level are averaged over about 0.1 eV.", "A label such as Cu1 counts that element's sites, in the structure's order.", "The formation energy is relative to fcc Pt, fcc Cu and fcc Au.", "Our list of phases has no other structure of this formula, so none was compared."], "values": {"formation_energy_eV_per_atom": -0.086, "energy_above_hull_meV_per_atom": 6, "cohesive_energy_eV_per_atom": 3.97, "band_gap_eV": 0.0, "states_at_fermi_level_per_eV_per_atom": 0.29, "unenhanced_sommerfeld_coefficient_mJ_per_K2_per_mol_of_atoms": 0.69, "density_g_per_cm3": 15.12, "volume_Å3_per_atom": 14.29, "magnetic_order": "none", "formation_energy_with_spin_orbit_eV_per_atom": -0.094, "band_gap_with_spin_orbit_eV": 0.0, "states_at_fermi_level_with_spin_orbit_per_eV_per_atom": 0.31, "dimensions_of_bonding": 3, "is_polar": false, "nearest_neighbours_Å": {"Pt–Cu": 2.61, "Cu–Au": 2.69}, "neighbours": {"Pt": "8 Cu at 2.61 Å and 4 Pt at 2.84 Å [cuboctahedron]", "Cu1": "8 Au at 2.70 Å and 4 Cu at 2.84 Å [cuboctahedron]", "Cu2": "4 Pt at 2.61 Å, 4 Au at 2.70 Å and 4 Cu at 2.84 Å [cuboctahedron]", "Cu3": "8 Au (4 at 2.69 and 4 at 2.70 Å) and 4 Cu at 2.84 Å [cuboctahedron]", "Au1": "8 Cu (4 at 2.69 and 4 at 2.70 Å) and 4 Au at 2.84 Å [cuboctahedron]", "Au2": "8 Cu at 2.70 Å and 4 Au at 2.84 Å [cuboctahedron]"}, "shortest_distances_of_other_pairs_Å": {"Pt–Au": 3.48}, "lowest_mixture_of_other_formulas": [{"formula": "PtCu6Au5", "space_group": "Immm", "share_of_atoms": 0.6, "formation_energy_eV_per_atom": -0.088, "structure_is_from": "Alexandria"}, {"formula": "PtCu4Au3", "space_group": "I4/mmm", "share_of_atoms": 0.4, "formation_energy_eV_per_atom": -0.099, "structure_is_from": "Alexandria"}], "energy_above_that_mixture_meV_per_atom": 6}, "structure": {"cell": {"a": 2.835, "c": 17.772}, "sites": [["Pt", "1a", 0, 0, 0], ["Cu", "1d", 0.5, 0.5, 0.5], ["Cu", "2h", 0.5, 0.5, 0.0944], ["Cu", "2h", 0.5, 0.5, 0.297], ["Au", "2g", 0, 0, 0.1958], ["Au", "2g", 0, 0, 0.3986]], "relaxed_in": "r²SCAN", "before_relaxation": {"source": "a calculated one from the Alexandria database", "space_group": "P4/mmm", "cell": {"a": 2.899, "c": 17.658}, "sites": [["Pt", "1a", 0, 0, 0], ["Cu", "1d", 0.5, 0.5, 0.5], ["Cu", "2h", 0.5, 0.5, 0.0942], ["Cu", "2h", 0.5, 0.5, 0.2968], ["Au", "2g", 0, 0, 0.1956], ["Au", "2g", 0, 0, 0.3985]]}}, "notes_on_the_results": {"notes": ["The relaxed crystal is itself among the listed phases, one from Alexandria.", "No lower state came from starting with parallel or opposed spins."]}, "run_times": {"relaxation_and_ground_state": ["The learned potential PET-MAD, first guess at the structure, which DFT may not use (10 atoms): 14 s on 4 vCPUs (AMD EPYC).", "r²SCAN single point, 8 runs: from 10 s (10 atoms, 64 k-points, spin-polarised) to 35 s (20 atoms, 121 k-points, spin-polarised, light settings) on 4 vCPUs (AMD EPYC), summing to 2.5 min.", "r²SCAN single point, 3 runs (20 atoms, 144 k-points, spin-polarised, light settings): 12 to 21 s each on 16 vCPUs (AMD EPYC), summing to 47 s.", "r²SCAN relaxation (10 atoms, 324 k-points, 6 steps): 10 s on 16 vCPUs (AMD EPYC).", "r²SCAN single point with band energies (10 atoms, 392 k-points, bands at 175 k-points): 12 s on 16 vCPUs (AMD EPYC).", "r²SCAN single point with density of states (10 atoms, 162 k-points, 1,296-point k-mesh for the density of states): 28 s on 4 vCPUs (AMD EPYC).", "r²SCAN+SOC single point with density of states (10 atoms, 162 k-points, 1,296-point k-mesh for the density of states): 28 s on 16 vCPUs (AMD EPYC).", "Together these used 38 vCPU-minutes."]}}